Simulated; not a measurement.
{"formula": "IrF3", "space_group": "R-3c", "property": "Seebeck coefficient against doping and temperature", "of": {"carriers": "holes"}, "method": {"name": "Boltzmann equation at a constant relaxation time, on r²SCAN's bands with spin–orbit coupling", "program": "The DFT code and BoltzTraP2 26.3.1"}, "notes": ["BoltzTraP2 interpolated the bands from 224 k-points that symmetry leaves distinct, and misses further points near the edges by about 1 meV.", "Each mass is that of one parabolic band with as many holes and the same conductivity or Seebeck coefficient. Those are of the holes alone, and count the undoped crystal's own among them.", "The values without an axis are for grains of all orientations side by side.", "While one sign of carrier conducts, the coefficient depends on how the relaxation time changes with energy, and not on its length. The second set of values has scattering in proportion to the density of states, which in doped crystals missed measurements by more, nearly always falling short, and sometimes had the wrong sign.", "Doping only moves the Fermi level in the static crystal's bands, which is crude at 10²¹ per cm³. Phonon drag and polarons are left out, and whether the crystal can be so doped or so heated isn't calculated.", "The remaining notes are on the crystal's structure and ground state.", "In our tests on compounds of Rh, Ir, Pd, Pt or Au with oxygen or a halogen, the gap in r²SCAN was typically 30 to 50% narrower than HSE06's, which may itself be too wide."], "caution": "Some of these results are doubtful; see the notes after them.", "values": {"net_doping_per_cm3": [1e+18, 1e+19, 1e+20, 1e+21], "seebeck_coefficient_microvolt_per_K": {"300 K": [667, 469, 278, 132], "600 K": [795, 597, 400, 214], "900 K": [757, 638, 441, 245]}, "seebeck_coefficient_with_scattering_by_density_of_states_microvolt_per_K": {"300 K": [582, 384, 193, 36], "600 K": [707, 509, 312, 132], "900 K": [744, 583, 386, 197]}, "seebeck_coefficient_by_axis_microvolt_per_K": {"a": {"300 K": [669, 471, 280, 132], "600 K": [795, 597, 400, 214], "900 K": [756, 638, 441, 245]}, "c": {"300 K": [664, 466, 275, 132], "600 K": [796, 597, 401, 216], "900 K": [759, 639, 442, 246]}}, "conductivity_over_relaxation_time_1e18_per_ohm_m_s": {"300 K": [0.0063, 0.063, 0.6, 4.6], "600 K": [0.0035, 0.035, 0.35, 3.1], "900 K": [0.0025, 0.024, 0.24, 2.2]}, "conductivity_over_relaxation_time_by_axis_1e18_per_ohm_m_s": {"a": {"300 K": [0.0062, 0.062, 0.6, 4.7], "600 K": [0.0035, 0.035, 0.35, 3.1], "900 K": [0.0025, 0.024, 0.24, 2.2]}, "c": {"300 K": [0.0064, 0.064, 0.61, 4.6], "600 K": [0.0036, 0.036, 0.35, 3.1], "900 K": [0.0026, 0.024, 0.24, 2.3]}}, "undoped_seebeck_coefficient_microvolt_per_K": {"900 K": -560}, "undoped_seebeck_coefficient_with_scattering_by_density_of_states_microvolt_per_K": {"900 K": -240}, "undoped_seebeck_coefficient_by_axis_microvolt_per_K": {"a": {"900 K": -563}, "c": {"900 K": -555}}, "undoped_conductivity_over_relaxation_time_1e18_per_ohm_m_s": {"900 K": 0.0011}, "undoped_conductivity_over_relaxation_time_by_axis_1e18_per_ohm_m_s": {"a": {"900 K": 0.0011}, "c": {"900 K": 0.0011}}, "undoped_carriers_of_each_sign_per_cm3": {"900 K": 1.2e+17}, "fermi_level_below_the_valence_band_top_eV": {"300 K": [-0.13, -0.07, -0.01, 0.07], "600 K": [-0.35, -0.23, -0.11, 0.01], "900 K": [-0.6, -0.42, -0.24, -0.05]}, "conductivity_mass_in_electron_masses": {"300 K": [4.5, 4.5, 4.7, 6.1], "600 K": [8.0, 8.0, 8.1, 9.2], "900 K": [12, 12, 12, 13]}, "seebeck_mass_in_electron_masses": {"300 K": [3.8, 3.9, 4.0, 5.1], "600 K": [5.2, 5.2, 5.2, 5.4], "900 K": [4.8, 4.8, 4.8, 4.7]}, "highest_power_factor_over_relaxation_time_1e10_W_per_m_K2_s": {"300 K": 8.1, "600 K": 14, "900 K": 13}, "doping_at_that_power_factor_per_cm3": {"300 K": 1e+21, "600 K": 1e+21, "900 K": 1e+21}, "seebeck_coefficient_at_that_power_factor_microvolt_per_K": {"300 K": 132, "600 K": 214, "900 K": 245}, "gap_of_these_bands_eV": 1.58}, "structure": {"cell": {"a": 4.94, "c": 13.723}, "sites": [["Ir", "6b", 0, 0, 0], ["F", "18e", 0.3301, 0, 0.25]], "relaxed_in": "r²SCAN", "starting_structure": "a measured one from the Crystallography Open Database"}, "ground_state": {"method": "r²SCAN", "program": "dft", "energy_above_hull_meV_per_atom": 0, "magnetic_order": "none"}, "notes_on_the_results": {"notes": ["The undoped crystal's own electrons and holes change the coefficient by 10 μV/K or more up to 10¹⁸ per cm³ at 900 K, and the second set's often at heavier doping and lower temperature too. Those values hang on the gap, and on giving electrons and holes the same relaxation time. r²SCAN usually makes a gap too narrow. HSE06 gives these bands a gap of 3.11 eV.", "The bands have a gap of 1.58 eV, against a gap of 1.66 eV without spin–orbit coupling.", "Within 0.3 eV of their top, the valence bands have maxima at Γ (one valley).", "The undoped values hang on the gap, and the coefficient above all on the assumption that electrons and holes have the same relaxation time. At 300 and 600 K the gap is too wide for the sums to give them.", "The highest power factor is sought among the dopings of 10¹⁷ to 10²¹ per cm³ that give the coefficient the carriers' own sign, and leave the Fermi level within 0.5 eV of the gap. At 300, 600 and 900 K it is still rising at one of those limits."], "on_the_method": {"known_error": "In our only tests with gaps over 1 eV in r²SCAN, on three oxides and TiCoSb, whose gaps reach 2.2 eV, it fell short of all 14 measured coefficients, typically by a third."}}, "run_times": {"this_property": ["r²SCAN+SOC single point with band energies, 2 runs (8 atoms, 100 k-points): 7 s (bands at 49 k-points) and 14 s (bands at 215 k-points) on 16 vCPUs (AMD EPYC).", "BoltzTraP2, band interpolation and Boltzmann transport (8 atoms, 7 bands, 224 irreducible k-points): 5 s on 4 vCPUs (Intel Xeon).", "BoltzTraP2, band interpolation and search for valleys (8 atoms, 7 bands, 224 irreducible k-points): 2 s on 4 vCPUs (Intel Xeon).", "Together these used 6.1 vCPU-minutes."]}}